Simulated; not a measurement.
{"formula": "InAlP2", "space_group": "I-42d", "property": "point defect", "of": {"defect": "interstitial Al"}, "method": {"name": "r²SCAN supercell at one k-point, searched from several starting structures in PBEsol, corrected for its size, and set against HSE06's band edges", "program": "VASP 6.6.1, with our DFT code for the band edges and the permittivity, and pydefect 0.10.1 for the correction", "known_error": "This sort of defect wasn't checked systematically, but donors' levels deeper than 0.1 eV were 0.4 eV from measured ones on average, and anion vacancies' 0.6 eV; formation energies were 0.5 eV off for Schottky and Frenkel pairs, nearly all in halides, and a like calculation of neutral oxygen vacancies was 0.8 eV off."}, "notes": ["Charges from +3 to +1 were calculated, in a supercell of 48 atoms whose images lie 10.6 Å apart. There, at one mean-value k-point, away from Γ, VASP relaxed seven defect structures with PBEsol, and then, with r²SCAN, the best at each charge that the defect held. A relaxation stops, often at its first step in the second functional, once it is predicted to gain under 4 meV more in the first or 8 meV in the second, and that gain is counted. One that runs out of steps may have up to 50 meV left. The size correction (after Kumagai and Oba) uses a static permittivity of 10.9 to 11.1 by axis.", "The remaining notes are on the crystal's structure and ground state.", "The gap in r²SCAN is typically 20 to 30% too narrow, by our tests."], "caution": "Some of these results are doubtful; see the notes after them.", "values": {"host_band_gap_eV": 2.36, "stable_charges": [3, 2, 1, 0], "further_charges_may_be_stable": true, "transition_levels": [{"charges": "+3/+2", "above_valence_band_eV": 1.06, "below_conduction_band_eV": 1.3}, {"charges": "+2/+1", "above_valence_band_eV": 1.5, "below_conduction_band_eV": 0.85}, {"charges": "+1/0", "above_valence_band_eV": 2.31, "below_conduction_band_eV": 0.04, "kind": "shallow donor"}], "formation_energy_with_fermi_level_at_valence_band_top_eV": {"+3": 0.07, "+2": 1.12, "+1": 2.63, "0": 4.94}, "formation_energy_with_fermi_level_in_mid_gap_eV": 3.48, "growth_for_these_energies": {"favours_the_defect": "most", "chemical_potentials_from_elements_at_0_K_eV": {"Al": -0.74}, "in_equilibrium_with": ["elemental In", "solid AlP from the Materials Project"]}, "opposite_growth": {"chemical_potentials_from_elements_at_0_K_eV": {"Al": -1.49}, "in_equilibrium_with": ["elemental P", "solid InP from the Materials Project"], "adds_to_formation_energy_eV": 0.75}, "unpaired_electrons": {"+3": 0, "+2": 1, "+1": 0}, "capture_of_a_carrier": {"charge_before": 3, "captures": "electron", "zero_phonon_line_eV": 1.3, "relaxation_energy_eV": 0.08, "mean_phonon_energy_meV": null, "huang_rhys_factor": null, "classical_barrier_to_nonradiative_capture_eV": null, "emission_peak_if_radiative_eV": 1.21, "emission_width_at_300_K_eV": 0.15}}, "structure": {"cell": {"a": 5.691, "c": 11.327}, "sites": [["In", "4a", 0, 0, 0], ["Al", "4b", 0, 0, 0.5], ["P", "8d", 0.2773, 0.25, 0.125]], "relaxed_in": "r²SCAN", "starting_structure": "a calculated one from the Alexandria database"}, "ground_state": {"method": "r²SCAN", "program": "our DFT code", "energy_above_hull_meV_per_atom": 0, "magnetic_order": "none"}, "notes_on_the_results": {"notes": ["Aligned by the mean electrostatic potential, HSE06's valence-band top lies 0.28 eV below r²SCAN's, and its conduction-band bottom 0.07 eV above r²SCAN's, whose gap is 2.00 eV with the supercell's settings. Unless it is said below, a deep level stays put while those edges move, so its depth changes by that edge's shift.", "The level (+1/0) is shallow: no supercell had that charge, and a hydrogen-like model with a calculated band mass of 0.36 free-electron masses binds it by roughly 0.041 eV.", "At a charge of +3, it has 4 P at 2.37 to 2.40 Å. At a charge of +2, with one unpaired electron and 31% of the atoms' spin on one Al, it has 4 P at 2.42 Å. At a charge of +1, it has 4 P at 2.42 to 2.45 Å and 2 Al at 2.91 to 2.94 Å.", "From its element at 0 K, whatever else that would form, it costs 0.74 eV less.", "At a charge of +3 the defect can capture an electron from the conduction-band bottom, which frees 1.30 eV. The atoms then move, by 1.0 amu^½ Å in mass-weighted distance, and give 0.08 eV to phonons, so the emission peaks at 1.21 eV. Of that relaxation, 0.03 eV is the correction for the cell's size, mostly for the ions' polarisation beyond it. The motion and its forces are only those within the cell. They relax too little within the cell for the phonons' energy to be told from noise, but by a classical estimate the band is 0.15 eV wide at half its height at 300 K. As it came, that energy is 36 meV, for a Huang–Rhys factor of 2.3, which is only for information. The two states' parabolas cross 4.5 eV up, which is the classical barrier to capture without light. Any error in HSE06's gap passes into these energies. With so little relaxation the barrier can't be told from noise either. In our tests in GaN, this method's emission peaks were 0.15 to 0.9 eV too low.", "No run was made at a charge of 0, so a deeper state there isn't ruled out. No run was made at a negative charge, since the search stops where PBEsol shows no level of the defect's own for more electrons, so such a state isn't ruled out.", "The size correction reaches 1.9 eV, so the energy at a charge of +3 is less sure. Each charge's spin was chosen in PBEsol, at a k-point that splits degenerate levels, so a higher one may be the true one. Only its likeliest places were calculated, so a lower one may have been missed. Only the nearest neighbours are listed, so longer bonds may be left out."]}, "run_times": {"this_property": ["Our DFT code, r²SCAN single point (8 atoms, 75 k-points): 5 s on 4 vCPUs (AMD EPYC).", "Our DFT code, HSE06 single point with band energies (8 atoms, 75 k-points, bands at 3 k-points): 38 s on 16 vCPUs (AMD EPYC).", "Our DFT code, r²SCAN single point with band energies (8 atoms, 5×5×5 k-mesh, bands at 4 k-points): 6 s on 4 vCPUs (AMD EPYC).", "Our DFT code, r²SCAN DFPT Γ-point phonons, permittivity and Born charges with their ground state (8 atoms, 75 k-points, 7×7×7 k-mesh for the density and further k-points of its own for the field's response): 26 s on 16 vCPUs (AMD EPYC).", "pydefect, finite-size charge corrections, 12 runs: 2 to 3 s each on 4 vCPUs (AMD EPYC), summing to 26 s.", "Its runs, timed or not, include those on the perfect crystal, and any on an element, but not those behind its hull of competing phases."]}}